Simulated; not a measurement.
{"material": "amorphous B₅₄C₃₃N₁₃ at 2.160 g/cm³", "family": "covalent amorphous films", "design": {"base": "B", "second": "N", "second_percent": 13, "third": "C", "third_percent": 33, "fourth": null, "fourth_percent": 0, "packing": 71}, "nominal_atomic_percent": {"B": 54.0, "C": 33.0, "N": 13.0}, "method": "One cell of this glass, which learned potentials quenched from the melt and DFT then relaxed. One cell's values scatter about the glass's. Springs hindered gas molecules from forming while it was hot, and where there is Si they also hinder any O from bonding to C or H. The density is an input. So fast a quench leaves far more dangling bonds than a real film has, and the composition may really crystallise or unmix. VASP then calculated the cells in r²SCAN+rVV10 at one k-point, without spin. A cell counts as relaxed if no force is over 0.15 eV/Å. A learned potential proposes how the ions follow a strain or a field, and directions in which it slides are pinned. That can leave one cell's modulus a fifth too high. The moduli are Voigt's averages, an upper bound. Neighbours are counted within 0.4 Å of the sum of their covalent radii but not across four-membered rings, and their means are over the atoms other than hydrogen. The mean bond length averages each kind of bond's median, and leaves out bonds to hydrogen. The formation energy is from the elements' crystals and molecules, whose runs had their own cutoff and k-meshes, with no correction. The electrons' responses are plain r²SCAN's. The spectrum is of independent electrons on a finer mesh, with the empty bands raised by HSE06's shift. The index is at 633 nm, from ε∞ in a finite field, with that spectrum's dispersion. A defect's absorption can pull a cell's index below √ε∞.", "check_against_measurements": {"summary": "Against measurements on deposited films, at their measured densities, this method's mean error, and its root-mean-square error in a change, were: Young's modulus 15% high and 31% (9 cases, and 4 with no value); index 31% high and 76% (10 cases, and 7 with no value); dielectric constant κ 4% low and 23% (13 cases, and 1 with no value). Over amorphous materials of all sorts, they were 1% high and 2% for 50 bond lengths, and 1% high and 13% for 53 coordination numbers. The index did no better than predicting no change. No formation energy or thermal conductivity was compared.", "properties": {"Young's modulus": {"bar": "missed, with an error in a change of 31%, against a bar of 22% and 143% for predicting no change", "least_change_taken_as_resolved": "37%"}, "dielectric constant κ": {"bar": "missed, with an error in a change of 23%, against a bar of 15% and 40% for predicting no change", "least_change_taken_as_resolved": "27%"}, "mean bond length": {"bar": "missed, with an error in a change of 2.7% among films, against a bar of 2% and 22% for predicting no change", "least_change_taken_as_resolved": "4%"}, "mean coordination number": {"bar": "missed, with an error in a change of 13% (15% among films), against a bar of 10% and 69% for predicting no change", "least_change_taken_as_resolved": "17%"}}, "failed": {"refractive index": "an error in a change of 76%, against a bar of 3.5% and 18% for predicting no change"}}, "atoms_in_the_cell": {"B": 55, "C": 34, "N": 13}, "density_g_per_cm3": 2.16, "youngs_modulus_gpa": 239.552, "mean_coordination": 3.706, "mean_bond_length_angstrom": 1.588, "formation_energy_ev_per_atom": 0.033, "pressure_gpa": -4.075, "static_dielectric_constant": 9.224, "refractive_index": 2.827, "bulk_modulus_gpa": 143.359, "shear_modulus_gpa": 98.056, "electronic_dielectric_constant": 7.079, "hse06_gap_between_levels_at_gamma_ev": 1.272, "failures": [], "structure_from_the_learned_potential": {"cubic_cell_side_angstrom": 9.694, "positions_angstrom": {"B": [[2.466, 8.061, 8.8], [4.648, 9.429, 9.253], [4.348, 4.643, 7.358], [8.69, 2.918, 3.328], [0.467, 2.184, 7.019], [6.174, 6.919, 2.212], [8.972, 5.313, 1.77], [6.056, 6.562, 7.318], [6.332, 1.021, 8.349], [0.333, 3.534, 4.304], [3.603, 7.523, 3.653], [3.296, 6.607, 2.163], [6.414, 4.386, 3.095], [1.001, 0.647, 6.121], [1.255, 5.788, 3.525], [2.102, 9.039, 1.409], [0.795, 6.757, 7.478], [2.673, 1.042, 1.453], [3.866, 9.481, 1.924], [4.802, 0.904, 3.894], [2.018, 3.629, 2.45], [2.024, 0.441, 8.813], [5.205, 8.461, 5.406], [1.914, 4.332, 0.575], [2.323, 5.82, 9.497], [9.304, 4.488, 6.664], [8.662, 1.057, 9.478], [4.168, 5.09, 1.589], [8.872, 0.066, 2.053], [3.16, 9.574, 4.892], [3.538, 2.533, 2.383], [3.473, 6.137, 7.342], [6.674, 6.56, 4.528], [4.205, 3.378, 4.845], [3.846, 5.121, 5.663], [6.544, 0.331, 1.035], [9.284, 1.383, 5.638], [6.744, 4.336, 5.712], [7.473, 2.7, 7.152], [8.708, 7.25, 3.08], [1.083, 1.923, 1.115], [7.377, 6.328, 9.586], [2.983, 2.975, 9.383], [6.74, 8.98, 3.293], [1.345, 1.386, 3.911], [9.217, 7.577, 0.897], [2.303, 3.629, 6.631], [4.208, 9.411, 7.331], [8.529, 4.667, 3.821], [4.678, 6.229, 3.073], [4.521, 6.508, 4.851], [8.416, 2.438, 1.63], [4.921, 2.941, 7.254], [8.567, 6.802, 7.565], [4.8, 6.345, 9.614]], "C": [[7.247, 1.981, 2.582], [7.403, 0.4, 2.438], [7.07, 5.026, 4.365], [6.109, 6.416, 0.767], [9.369, 1.136, 8.085], [8.573, 1.631, 6.97], [9.396, 5.861, 3.206], [9.561, 7.83, 8.085], [5.89, 7.108, 5.765], [4.739, 2.419, 3.527], [3.478, 6.371, 0.672], [4.806, 6.07, 8.074], [2.788, 3.956, 5.118], [3.405, 3.711, 1.311], [2.052, 1.917, 2.62], [5.531, 9.341, 4.144], [1.704, 4.311, 3.999], [0.143, 8.267, 9.357], [9.117, 3.746, 1.552], [7.172, 7.483, 3.299], [1.444, 8.862, 9.684], [1.034, 0.746, 7.64], [6.167, 2.81, 3.016], [9.559, 8.339, 2.358], [5.683, 5.376, 2.054], [3.467, 3.265, 7.843], [0.816, 3.514, 1.181], [9.647, 2.026, 4.217], [2.064, 7.092, 3.086], [2.211, 6.641, 8.084], [3.964, 9.212, 3.516], [5.173, 3.965, 6.027], [5.049, 9.596, 0.982], [1.339, 8.174, 2.432]], "N": [[7.24, 0.798, 9.514], [2.303, 1.635, 0.087], [7.846, 3.986, 6.606], [3.984, 9.119, 5.996], [3.343, 9.215, 8.496], [5.437, 9.658, 8.051], [8.638, 6.262, 0.717], [7.276, 6.53, 8.145], [0.801, 3.613, 6.906], [6.179, 2.305, 7.679], [9.357, 1.246, 1.165], [9.468, 5.919, 6.813], [1.926, 0.571, 4.966]]}}, "structure_relaxed_by_dft": {"cubic_cell_side_angstrom": 9.694, "positions_angstrom": {"B": [[2.473, 8.136, 8.722], [4.698, 9.496, 9.281], [4.331, 4.657, 7.305], [8.889, 3.079, 3.551], [0.411, 2.105, 6.956], [6.186, 6.845, 2.147], [8.94, 5.394, 1.811], [6.044, 6.538, 7.29], [6.373, 1.047, 8.378], [0.65, 3.369, 4.825], [3.641, 7.527, 3.603], [3.273, 6.539, 2.148], [6.331, 4.343, 3.05], [0.955, 0.527, 6.179], [1.207, 5.764, 3.559], [1.946, 9.085, 1.426], [0.814, 6.819, 7.41], [2.702, 0.966, 1.521], [4.053, 0.037, 1.998], [4.814, 0.913, 3.956], [1.796, 3.426, 2.593], [2.035, 0.499, 8.851], [5.25, 8.447, 5.42], [1.785, 4.43, 0.342], [2.316, 5.854, 9.332], [9.227, 4.501, 6.637], [8.698, 1.173, 9.532], [4.094, 5.017, 1.529], [8.908, 0.128, 2.073], [3.176, 9.559, 4.958], [3.516, 2.456, 2.345], [3.499, 6.168, 7.207], [6.648, 6.554, 4.494], [4.234, 3.359, 4.799], [3.842, 5.137, 5.66], [6.605, 0.343, 1.048], [9.222, 1.227, 5.686], [6.713, 4.326, 5.672], [7.46, 2.685, 7.145], [8.656, 7.278, 3.071], [1.109, 2.058, 1.174], [7.344, 6.284, 9.573], [3.075, 2.962, 9.439], [6.728, 9.001, 3.274], [1.341, 1.325, 3.971], [9.161, 7.639, 0.862], [2.358, 3.609, 6.552], [4.263, 9.441, 7.357], [8.485, 4.716, 3.848], [4.6, 6.115, 3.07], [4.477, 6.52, 4.801], [8.466, 2.511, 1.809], [4.908, 2.948, 7.261], [8.544, 6.796, 7.584], [4.744, 6.291, 9.556]], "C": [[7.206, 1.951, 2.575], [7.437, 0.416, 2.467], [7.027, 5.003, 4.307], [6.053, 6.324, 0.728], [9.394, 1.252, 8.157], [8.532, 1.587, 6.998], [9.354, 5.895, 3.274], [9.547, 7.836, 8.03], [5.927, 7.09, 5.765], [4.719, 2.418, 3.525], [3.421, 6.327, 0.628], [4.791, 6.04, 8.024], [2.843, 3.951, 5.071], [3.538, 3.577, 1.138], [2.002, 1.856, 2.672], [5.563, 9.346, 4.185], [1.692, 4.266, 4.013], [0.095, 8.281, 9.313], [9.084, 3.848, 1.624], [7.103, 7.474, 3.239], [1.422, 8.797, 9.668], [1.055, 0.764, 7.678], [6.16, 2.773, 2.991], [9.529, 8.353, 2.336], [5.628, 5.326, 2.024], [3.428, 3.273, 7.81], [0.842, 3.673, 1.224], [9.664, 1.991, 4.341], [2.019, 7.054, 3.078], [2.248, 6.737, 7.955], [4.028, 9.222, 3.535], [5.175, 3.968, 5.995], [5.145, 9.611, 0.991], [1.316, 8.121, 2.423]], "N": [[7.287, 0.878, 9.546], [2.283, 1.635, 0.157], [7.822, 3.976, 6.564], [4.021, 9.102, 6.033], [3.363, 9.313, 8.522], [5.498, 9.667, 8.069], [8.59, 6.315, 0.744], [7.258, 6.519, 8.144], [0.76, 3.526, 6.462], [6.164, 2.335, 7.696], [9.39, 1.349, 1.236], [9.454, 5.891, 6.843], [1.916, 0.498, 5.021]]}}, "run_times": ["melt and quenches on learned NEPs in LAMMPS, and an anneal on PET-MAD-S 1.6, 6 runs (98 to 102 atoms): 5,189 to 7,275 s each on 4 vCPUs (AMD EPYC).", "r²SCAN+rVV10 relaxation in VASP, 6 runs (98 to 102 atoms): 619 to 1,039 s each on 16 vCPUs (AMD EPYC, Intel Xeon).", "r²SCAN response to a field in VASP, 4 runs (98 to 102 atoms): 762 to 1,262 s each on 16 vCPUs (AMD EPYC).", "r²SCAN+rVV10 force constants in VASP, with no result: 357 s on 16 vCPUs (AMD EPYC).", "r²SCAN+rVV10 elastic constants in VASP, 6 runs (98 to 102 atoms): 621 to 1,279 s each on 16 vCPUs (AMD EPYC, Intel Xeon).", "HSE06 levels in VASP, 4 runs (98 to 102 atoms): 56 to 81 s each on 16 vCPUs (AMD EPYC, Intel Xeon).", "r²SCAN optical spectrum in VASP, 4 runs (98 to 102 atoms): 199 to 466 s each on 16 vCPUs (AMD EPYC, Intel Xeon).", "r²SCAN+rVV10 force constants in VASP, 3 runs (98 to 102 atoms): 396 to 712 s each on 16 vCPUs (AMD EPYC, Intel Xeon)."]}